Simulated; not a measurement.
{"formula": "ReI3", "space_group": "P2_1/m", "property": "point defect", "of": {"defect": "Re vacancy", "site": ["Re", "4f", 0.1697, 0.1411, 0.1385]}, "method": {"name": "r²SCAN+rVV10 supercell at one k-point, searched from several starting structures in PBEsol, corrected for its size, and set against HSE06's band edges", "program": "VASP 6.6.1, with our DFT code for the band edges and the permittivity, and pydefect 0.10.1 for the correction"}, "notes": ["Charges from +3 to −3 were calculated, in a supercell of 48 atoms whose images lie 10.5 Å apart. There, at one mean-value k-point, away from Γ, VASP relaxed 23 defect structures with PBEsol, and then, with r²SCAN+rVV10, the best at each charge that the defect held. A relaxation stops, often at its first step in the second functional, once it is predicted to gain under 4 meV more in the first or 8 meV in the second, and that gain is counted. One that runs out of steps may have up to 50 meV left. The size correction (after Kumagai and Oba) uses a static permittivity of 6.1 to 7.9 by axis. Of two sites it is on the one that is lowest at a charge of +1, by 0.24 eV in PBEsol. Its other charges were started only there, and on another site its levels may differ.", "Each charge's spin was chosen at a k-point that splits degenerate levels, and in PBEsol unless another came close there, so a higher one may be the true one. Only the nearest neighbours are listed, so longer bonds may be left out."], "caution": "Some of these results are doubtful; see the notes after them.", "structure": {"cell": {"a": 8.826, "b": 11.366, "c": 9.31, "beta": 109.68}, "sites": [["Re", "2e", 0.1743, 0.25, 0.364], ["Re", "4f", 0.1697, 0.1411, 0.1385], ["I", "2e", 0.1546, 0.25, 0.8694], ["I", "2e", 0.4613, 0.25, 0.5634], ["I", "2e", 0.8909, 0.25, 0.3932], ["I", "4f", 0.1535, 0.5907, 0.9832], ["I", "4f", 0.1719, 0.0082, 0.3868], ["I", "4f", 0.4758, 0.0899, 0.1947]], "relaxed_in": "r²SCAN+rVV10", "starting_structure": "a calculated one from the Materials Project"}, "values": {"stable_charges": null, "transition_levels": null, "formation_energy_with_fermi_level_at_valence_band_top_eV": null, "formation_energy_with_fermi_level_in_mid_gap_eV": null}, "ground_state": {"method": "r²SCAN+rVV10", "program": "our DFT code", "energy_above_hull_meV_per_atom": 0, "magnetic_order": "none"}, "notes_on_the_results": {"notes": ["The band edges are HSE06's, by our DFT code, 1.3 eV apart. Aligned by the mean electrostatic potential, HSE06's valence-band top lies 0.36 eV below r²SCAN+rVV10's, and its conduction-band bottom 0.03 eV above r²SCAN+rVV10's, whose gap is 0.94 eV with the supercell's settings. These values leave out spin–orbit coupling, which narrows the ground state's gap by 0.05 eV. Unless it is said below, a deep level stays put while those edges move, so its depth changes by that edge's shift.", "The defect's levels aren't settled, since at a charge of +3 the whole cell rearranged. Started from the same rearrangement, the perfect supercell gains nothing that matters in PBEsol, so the rearrangement is the defect's own, and reaches too far for this cell.", "The study goes on without counting those runs of the defect, so none of the numbers below is settled. That leaves no calculated state at a charge of +3, though one there may be stable. It may lie far lower, so any formation energy below may be far too high, and any charge beyond those that were calculated is a guess. As the Fermi level rises through the gap, the defect's charge goes from +2 to +1, then 0, then −1. (+2/+1) lies 0.09 eV above the valence-band top and 1.24 eV below the conduction-band bottom. (+1/0) lies 0.68 eV above the valence-band top and 0.65 eV below the conduction-band bottom. (0/−1) lies 0.94 eV above the valence-band top and 0.39 eV below the conduction-band bottom.", "At a charge of +1, one I atom nearby moves 1.8 Å, and then has 4 I at 2.98 to 3.54 Å, while 2 other I atoms move 1.1 Å, and 4 atoms have between them formed 2 I–I bonds of 2.99 to 3.15 Å. At a charge of 0, with one unpaired electron and 61% of the atoms' spin on one Re, one I atom nearby moves 1.9 Å, and then has 4 I at 2.98 to 3.47 Å, while 2 other I atoms move 1.0 to 1.2 Å, and two I have formed a bond of 2.98 Å. At a charge of +2, with one unpaired electron and 46% of the atoms' spin on one Re, one I atom nearby moves 1.8 Å, and then has 4 I at 3.02 to 3.61 Å, while 2 other I atoms move 1.1 Å, and 4 atoms have between them formed 2 I–I bonds of 3.02 Å. At a charge of −1, one I atom nearby moves 2.7 Å, and then has 1 I at 2.89 Å, and 3 atoms have between them formed 2 I–I bonds of 2.89 to 3.24 Å.", "Formation energy, not settled: 2.41 eV with the Fermi level in mid-gap (1.65 eV at the valence-band top and 2.03 eV at the conduction-band bottom), with a chemical potential, counted from the element at 0 K, of 0.00 eV for Re, in equilibrium with elemental Re. By these energies the crystal can't form from I₂ at 1000 K and 1 bar (−1.06 eV for I), so the growth that needs the least of that gas is taken, whether or not it is the best.", "At a charge of 0 the defect can capture a hole from the valence-band top, which frees 0.68 eV. Its luminescence isn't settled, since its levels aren't, so these numbers are only for information. The atoms then move, by 6.8 amu^½ Å in mass-weighted distance, and give 0.16 eV to phonons, so the emission peaks at 0.52 eV. Of that relaxation, 0.03 eV is the correction for the cell's size, mostly for the ions' polarisation beyond it. The motion and its forces are only those within the cell. By the forces that set off that motion, the phonons' mean energy is 13 meV, and so the Huang–Rhys factor is 12. That makes the band 0.11 eV wide at half its height in the cold, and 0.21 eV at 300 K. The two states' parabolas cross 0.44 eV up, which is the classical barrier to capture without light. Any error in HSE06's gap passes into these energies.", "At a charge of +3 at least one starting structure didn't settle, or rearranged the whole cell, and is left out. The spin isn't settled, since with three unpaired electrons the charge of 0 lies only about 0.13 eV higher than with one; and with two unpaired electrons the charge of −1 lies only about 0.10 eV higher than with none. That near the valence-band top, and at so high a charge, (+2/+1) may not lie in the gap at all, given the error of the correction for the cell's size.", "The remaining notes are on the crystal's structure and ground state.", "At its size, the gap in r²SCAN+rVV10 is typically 20 to 40% too narrow, by our tests, and can be under half the real one."], "on_the_method": {"known_error": "This sort of defect wasn't checked systematically, but donors' levels deeper than 0.1 eV were 0.4 eV from measured ones on average, and anion vacancies' 0.6 eV; formation energies were 0.5 eV off for Schottky and Frenkel pairs, nearly all in halides, and a like calculation of neutral oxygen vacancies was 0.8 eV off."}}, "run_times": {"this_property": ["Our DFT code, r²SCAN single point (24 atoms, 12 k-points): 35 s on 4 vCPUs (AMD EPYC).", "Our DFT code, r²SCAN single point (24 atoms, 48 k-points): 25 s on 16 vCPUs (AMD EPYC).", "Our DFT code, r²SCAN single point with band energies, 3 runs (24 atoms): from 20 s (24 k-points, bands at 4 k-points) to 80 s (36 k-points, bands at 71 k-points) on 16 vCPUs (AMD EPYC), summing to 2.1 min.", "Our DFT code, HSE06 single point with band energies (24 atoms, 8 k-points, bands at 3 k-points): 5.8 min on 32 vCPUs (AMD EPYC).", "Our DFT code, HSE06 single point (24 atoms, 8 k-points): 5.7 min on 32 vCPUs (AMD EPYC).", "Our DFT code, r²SCAN DFPT Γ-point phonons, permittivity and Born charges with their ground state (24 atoms, 36 k-points, further k-points of its own for the field's response): 5.8 min on 16 vCPUs (AMD EPYC).", "pydefect, finite-size charge corrections, 28 runs: 2 to 4 s each on 4 vCPUs (AMD EPYC), summing to 68 s.", "Its runs, timed or not, include those on the perfect crystal, and any on an element, but not those behind its hull of competing phases."]}}